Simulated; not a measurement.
{"formula": "Ca2Te3O8", "space_group": "P-1", "property": "spin–orbit splittings at the band edges", "method": {"name": "r²SCAN with spin–orbit coupling", "program": "dft", "known_error": "In our tests on 11 semiconductors with no atom heavier than tellurium, r²SCAN's split-off energies were typically 5% under the measured ones (in Carrier and Wei, arXiv:cond-mat/0403409), while its gaps are usually too narrow, and its spin splittings have had only one test against measurement (Sakano et al., arXiv:1205.3005)."}, "notes": ["The bands, and so the gap, were made self-consistent with spin–orbit coupling, with no atom moved.", "The crystal has an inversion, which with time reversal keeps every level twofold, so no band's spins are split.", "Coordinates of k are in the reciprocal axes of the conventional cell.", "The remaining notes are on the crystal's structure and ground state.", "The gap in r²SCAN is typically 20 to 30% too narrow, by our tests."], "caution": "The crystal's structure or ground state is in some doubt; see the notes after the results.", "structure": {"cell": {"a": 5.566, "b": 8.697, "c": 8.856, "alpha": 90.56, "beta": 98.06, "gamma": 97.59}, "sites": [["Ca", "2i", 0.2238, 0.3495, 0.0379], ["Ca", "2i", 0.2584, 0.5283, 0.6435], ["Te", "2i", 0.2495, 0.1821, 0.4279], ["Te", "2i", 0.3068, 0.931, 0.8402], ["Te", "2i", 0.3165, 0.7063, 0.2247], ["O", "2i", 0.0075, 0.0402, 0.2858], ["O", "2i", 0.0307, 0.566, 0.1845], ["O", "2i", 0.0411, 0.3217, 0.4706], ["O", "2i", 0.1796, 0.7559, 0.9358], ["O", "2i", 0.3081, 0.0921, 0.982], ["O", "2i", 0.3985, 0.2848, 0.2756], ["O", "2i", 0.4465, 0.6446, 0.4244], ["O", "2i", 0.4882, 0.4187, 0.8613]], "relaxed_in": "r²SCAN", "starting_structure": "a guess, made by putting other elements into another crystal's structure, and relaxing or resizing it with learned potentials"}, "values": {"r²SCAN_gap_without_the_coupling_eV": 3.56, "r²SCAN_gap_with_the_coupling_eV": 3.54, "valence_top_at": "zone-boundary point k = (0.5, 0, −0.5)", "conduction_bottom_at": "near k = (−0.51, 0.46, 0.51)", "valence_spin_splitting_meV": 0, "valence_spin_splitting_coefficient_α_eV_Å": 0, "conduction_spin_splitting_meV": 0, "conduction_spin_splitting_coefficient_α_eV_Å": 0}, "ground_state": {"method": "r²SCAN", "program": "dft", "energy_above_hull_meV_per_atom": 18, "magnetic_order": "none"}, "notes_on_the_results": {"notes": ["Without the coupling, neither edge is a threefold level that lies clear of the other bands, so no split-off energy is given.", "The remaining notes are on the crystal's structure and ground state.", "Another structure of this formula, one built by analogy with a form of Pb₂Te₃O₈, in space group Cmcm, lies 14 meV per atom below the crystal."]}, "run_times": {"this_property": ["r²SCAN+SOC single point with band energies (26 atoms, 24 k-points, with a search for the band edges over many further k-points): 70 s on 16 vCPUs (AMD EPYC)."]}}